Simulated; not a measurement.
{"material": "amorphous N₅₂Si₄₈ at 2.686 g/cm³", "nominal_atomic_percent": {"N": 52.0, "Si": 48.0}, "how_its_cells_were_made": "Learned potentials (NEPs) cooled 6 melts of about 100 atoms (starting temperature 4100 to 4500 K) at 7.2 to 470 K/ps, at the stated density. Of several coolings of each, the amorphous one of lowest energy was annealed by the learned potential PET-MAD. The amorphous ones were 5 from NEP89 and 1 from the NEP fitted to PBEsol. VASP, in r²SCAN+rVV10 without spin, then relaxed each glass's atoms at 0 K. Springs hindered gas molecules from forming while it was hot. The density is an input. So fast a quench leaves far more dangling bonds than a real film has, and the composition may really crystallise or unmix.", "cell": "Number 3 of 5. One cell's values scatter about the glass's.", "atoms_in_the_cell": {"N": 52, "Si": 48}, "structure": {"method": "A learned potential's quench, last relaxed in r²SCAN+rVV10 by our DFT code.", "cubic_cell_side_angstrom": 10.868, "positions_angstrom": {"N": [[4.47, 6.61, 3.37], [0.12, 0.42, 5.6], [10.69, 5.15, 4.83], [2.79, 9.35, 2.16], [2.83, 5.42, 5.58], [2.46, 1.37, 1.99], [4.62, 0.08, 0.63], [0.17, 8.44, 1.74], [6.75, 4.57, 2.05], [6.74, 9.48, 10.24], [0.5, 1.99, 0.26], [2.12, 10.74, 10.42], [3.13, 6.5, 8.45], [2.35, 6.73, 1.4], [7.61, 9.58, 6.56], [6.71, 4.56, 9.83], [0.44, 2.48, 3.53], [7.97, 5.97, 3.91], [2.57, 3.86, 0.66], [0.23, 10.82, 2.19], [4.3, 7.78, 6.7], [6.98, 1.94, 0.29], [1.19, 3.08, 6.18], [8.88, 5.01, 1.0], [4.98, 8.25, 1.1], [2.29, 2.98, 8.91], [10.24, 10.18, 10.41], [8.95, 1.27, 7.24], [0.42, 4.78, 2.03], [3.4, 0.59, 7.98], [2.92, 4.25, 3.06], [5.16, 5.07, 7.16], [7.17, 2.01, 3.23], [4.47, 2.41, 6.78], [10.45, 9.48, 7.64], [6.01, 7.14, 8.76], [5.26, 4.02, 4.46], [0.66, 5.6, 7.48], [6.37, 8.08, 4.72], [9.07, 7.75, 5.68], [2.55, 0.73, 5.14], [0.69, 7.72, 9.73], [4.97, 2.33, 9.74], [4.06, 9.1, 9.41], [0.19, 4.54, 10.06], [7.23, 3.41, 6.62], [7.3, 6.97, 0.27], [8.75, 8.06, 8.83], [5.11, 10.45, 5.99], [4.87, 2.57, 1.88], [8.06, 10.16, 3.8], [0.5, 1.04, 8.4]], "Si": [[10.47, 5.33, 0.62], [3.84, 0.81, 6.32], [1.08, 1.8, 5.04], [1.43, 3.33, 10.4], [6.67, 2.79, 9.69], [5.3, 1.64, 0.47], [9.11, 6.02, 5.26], [3.23, 2.9, 1.96], [8.4, 4.78, 2.67], [10.25, 8.85, 9.34], [5.53, 3.66, 6.18], [3.78, 6.05, 6.88], [8.13, 1.52, 1.56], [0.79, 7.28, 0.64], [3.81, 2.19, 8.49], [10.54, 4.07, 3.41], [6.73, 0.23, 6.5], [7.27, 5.25, 0.45], [4.41, 7.74, 8.5], [10.03, 9.81, 1.26], [5.99, 3.3, 2.96], [8.28, 4.82, 7.14], [1.15, 4.86, 5.95], [7.22, 7.98, 9.73], [2.98, 10.81, 1.12], [7.89, 8.88, 4.96], [10.31, 0.4, 7.2], [2.09, 5.07, 1.79], [1.45, 6.93, 8.31], [3.66, 7.74, 2.04], [0.56, 0.59, 10.1], [3.88, 5.12, 4.13], [1.42, 10.17, 5.17], [0.71, 1.57, 1.99], [10.48, 4.44, 8.4], [1.18, 9.46, 2.78], [0.94, 2.65, 7.87], [7.54, 2.01, 7.65], [6.42, 5.53, 8.33], [2.78, 10.17, 8.91], [7.49, 0.82, 4.37], [6.66, 7.97, 1.53], [6.34, 6.82, 3.48], [1.39, 9.0, 7.25], [8.91, 8.61, 7.2], [5.27, 8.77, 5.8], [5.16, 9.5, 10.74], [7.84, 9.98, 1.95]]}}, "density": {"method": "It's an input.", "g_per_cm3": 2.69}, "pressure": {"method": "The static pressure at that density, in r²SCAN+rVV10 by our DFT code.", "known_error": "It was within 1.5 GPa of VASP's in 19 films. It depends on the quench, and isn't a prediction of a deposited film's stress.", "gpa": -4.2}, "thermal_conductivity": {"method": "Calculated by the harmonic theory of Allen and Feldman, in r²SCAN+rVV10 without spin, by our plane-wave PAW DFT code. That relaxed the cell's atoms again at its volume, to 0.003 eV/Å, and found its force constants by perturbation theory, at 500 eV and the k-point (¼, ¼, ¼). They were interpolated to 4×4×4 wavevectors, with the long-ranged forces of the Born charges. A mode's diffusivity sums its couplings to the others by the heat flux, and we gave that sum's delta function a Gaussian's standard deviation of 1.7 meV, which is four spacings of the lower half of the modes. The modes have Bose–Einstein statistics, and the structure is frozen at every temperature. Anharmonicity, the long free paths of sound waves, any electrons' heat and a film's interfaces are left out.", "known_error": "It failed its check, and can read far too low. For 17 films of silicon nitride, silicon and carbon at room temperature, it gave a median 0.7 of the measured value, and 0.4 to 1.0 for eight in ten. It told them apart no better than one constant does. Hydrogenated silicon came out at a third of the measured value, and a bulk diamond-like carbon at under a tenth. Three carbon films read 0.8 to 1.5 at room temperature, and 0.4 to 0.9 at 100 K.", "cautions": ["Some of these results are doubtful; see the notes after them."], "at_300_k_w_per_m_k": 1.17, "along_x_y_and_z_at_300_k_w_per_m_k": [1.05, 1.22, 1.23], "by_temperature_w_per_m_k": {"100 K": 0.455, "150 K": 0.718, "200 K": 0.915, "250 K": 1.06, "300 K": 1.17, "400 K": 1.3, "500 K": 1.39, "600 K": 1.44}, "notes_on_the_results": {"cautions": ["In this cell, halving or doubling the Gaussian changes the value at 100 K by 17%."]}}, "dielectric_response": {"method": "Perturbation theory in r²SCAN+rVV10 by our DFT code, on a shifted 2×2×2 mesh, with the ions' part from the harmonic modes at Γ. One soft mode can dominate that part in a cell.", "known_error": "These weren't checked against measurements, and defect levels in a quenched cell's gap can inflate them. In 16 cells the electronic constant was a median 7% above that of a method in VASP, and the static one 11%.", "electronic_dielectric_constant": 4.8, "static_dielectric_constant": 8.87, "mean_born_charges_e": {"N": -2.59, "Si": 2.81}}, "notes_on_the_results": {"remarks": ["One melt gave no relaxation. The relaxation stalled."]}, "run_times": ["r²SCAN+rVV10 relaxation, perturbation theory with a field and Allen–Feldman sums in our DFT code (100 atoms): 614 s on 16 vCPUs (AMD EPYC)."]}